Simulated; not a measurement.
{"formula": "LiV2O5", "space_group": "Pmn2_1", "property": "band gap", "method": {"name": "HSE06, without phonons or spin–orbit coupling", "program": "dft", "known_error": "In our tests on seven magnetic oxides of Ti or V, HSE06's gap was 0.9 to 2.2 eV wider than the measured one."}, "notes": ["Whether the gap is direct is judged in the zone of the magnetic cell, which is twice as large as the crystal's primitive cell and folds its bands.", "Excitations within a partly filled d shell can absorb light far below this gap.", "The remaining notes are on the crystal's structure and ground state.", "r²SCAN+U can choose the wrong magnetic order, or give one to a crystal that really has none.", "A U can give moments to a compound with one d electron that really has none, as it does the metal SrVO₃, and VO₂, whose ions really pair."], "caution": "The crystal's structure or ground state is in some doubt; see the notes after the results.", "structure": {"cell": {"a": 3.522, "b": 4.712, "c": 11.373}, "sites": [["Li", "2a", 0, 0.1918, 0], ["V", "2a", 0, 0.3599, 0.4009], ["V", "2a", 0, 0.416, 0.7009], ["O", "2a", 0, 0.0205, 0.4277], ["O", "2a", 0, 0.0791, 0.6944], ["O", "2a", 0, 0.4593, 0.2311], ["O", "2a", 0, 0.4949, 0.8761], ["O", "2a", 0, 0.5257, 0.5536]], "relaxed_in": "r²SCAN+U (U = 1 eV on V)", "starting_structure": "a calculated one from the Materials Project"}, "values": {"band_gap_eV": 2.59, "gap_type": "indirect", "least_direct_gap_eV": 2.7, "sizes_of_the_largest_moments_within_atomic_spheres_μB": {"V": 0.68}}, "ground_state": {"method": "r²SCAN+U", "program": "dft", "energy_above_hull_meV_per_atom": 52, "band_gap_eV": 1.34, "magnetic_order": "antiferromagnetic"}, "notes_on_the_results": {"notes": ["The remaining notes are on the crystal's structure and ground state.", "The crystal lies 52 meV per atom above another structure of this formula, one from the Materials Project in space group Pnma."]}, "run_times": {"this_property": ["HSE06 single point with band energies (32 atoms, 18 k-points, bands at 6 k-points, spin-polarised): 79 s on 16 vCPUs (AMD EPYC)."]}}